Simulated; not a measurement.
{"formula": "FeNiAl2", "space_group": "P4/mmm", "property": "magnetocrystalline anisotropy and orbital moments", "method": {"name": "r²SCAN with spin–orbit coupling, in the projected form, by second variation, summed by tetrahedra", "program": "dft", "known_error": "On 20 ferromagnetic metals in our tests, given their measured structures and orders, it had the measured easy direction for 16 and the anisotropy constant within a factor of two for 10, but another order can reverse its sign. r²SCAN has no unique form for spins that can tilt. On 60 random magnets with small cells, in the DFT code but with smearing, older PAW data and coarser k-meshes, the spin–orbit part in its multicollinear form, which we trust less, differed from the projected form's by a median of 21%, and had the other sign for 6. In the projected form, second variation came within 10% of self-consistent runs for 56 of the 58 of those that had both."}, "notes": ["The anisotropy is for 0 K, and includes the dipolar energy. We haven't tested the orbital moments against measurements.", "The remaining notes are on the crystal's structure and ground state.", "r²SCAN puts the magnetic metals Cr, Fe and Co too low in energy beside many of their compounds, so one that has been made can seem unstable, most of all where that element is among its competing phases.", "r²SCAN can give a metal moments that are too large, or that the real one lacks, and can choose the wrong order."], "values": {"anisotropy_constant_MJ_per_m3": -0.16, "anisotropy_energy_meV_per_magnetic_atom": -0.048, "easy_plane_at_right_angles_to": "c", "direction_is_clear_of_the_k_point_error": true, "orbital_moments_μB": {"spins along c": {"Fe": 0.035}, "spins along a": {"Fe": 0.037}}}, "structure": {"cell": {"a": 4.057, "c": 2.89}, "sites": [["Fe", "1a", 0, 0, 0], ["Ni", "1c", 0.5, 0.5, 0], ["Al", "2e", 0, 0.5, 0.5]], "relaxed_in": "r²SCAN", "starting_structure": "a calculated one from the Open Quantum Materials Database"}, "ground_state": {"method": "r²SCAN", "program": "dft", "energy_above_hull_meV_per_atom": 14, "magnetic_order": "antiferromagnetic"}, "notes_on_the_results": {"notes": ["In the calculated order, spins are opposed in all of the Fe–Fe pairs at 2.89 Å and in all at 4.06 Å. The real crystal's pattern can be another.", "Spin–orbit coupling is added to the collinear state by second variation. In r²SCAN the spin moments within atomic spheres are Fe ±1.76 μB.", "The spins lie in the plane at right angles to c. Along c they cost 0.048 meV per magnetic atom more, so K = −0.163 MJ/m³, to within about 0.009 from the k-points and how they are summed.", "In meV per magnetic atom, the energy along a less that along c is made of −0.040 from spin–orbit coupling in second variation with smearing, +0.003 from removing the smearing and −0.011 from the dipolar fields between the atoms (without a sample's shape). Half the change in each element's spin–orbit energy is Fe −0.036, Ni −0.005, Al +0.000. That splits what two elements cause together equally between them, and would add up to the first part if second order were exact.", "Orbital moments are means over a site's atoms, projected on orthogonalised (Löwdin) atomic orbitals, in second variation, and positive where parallel to the atom's spin.", "The dipolar part is summed over the spin density of the run without spin–orbit coupling. It leaves out each atom's field on itself, taking an atom to be all the points that lie nearest to it. With touching spheres as the atoms, it would be −0.0091 meV per magnetic atom, in place of −0.0107.", "In its projected form, r²SCAN sees the spin density only along the direction that is being tested, so a tilt of the spins away from that direction has no exchange field.", "The finest k-mesh has 4,096 points. The directions' energies are summed on it by tetrahedra, which have no smearing but converge more slowly with the k-mesh. The density, the spin and orbital moments and the elements' shares have a Gaussian smearing of 0.1 eV. The PAW data and the cutoff, of 561 eV, are the defaults of the DFT code."]}, "run_times": {"this_property": ["r²SCAN single point (8 atoms, 8×8×8 k-mesh, spin-polarised): 18 s on 4 vCPUs (Intel Xeon).", "NumPy and SciPy, dipolar sum over the spin density: 4 s on 4 vCPUs (Intel Xeon).", "r²SCAN single point with force-theorem magnetic anisotropy, continued from the converged state (8 atoms, 8×8×8 k-mesh, 16×16×16 k-mesh for the non-self-consistent bands, spin-polarised): 2.4 min on 4 vCPUs (Intel Xeon).", "Together these used 11 vCPU-minutes."]}}